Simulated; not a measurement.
{"formula": "GdMn4Al8", "space_group": "I4/mmm", "property": "relaxed structure and formation energy", "method": {"name": "r²SCAN", "program": "dft", "known_error": "On magnetic metals in our tests, it missed measured formation enthalpies by 0.08 eV per atom and volumes by 2% on average. Its competing phases and elements may have used one too. Put on one zero, their energies agreed within 0.13 meV per atom in nine of ten, but about one magnetic run in fifty ended in another state."}, "notes": ["A learned potential took the relaxation's first steps, and DFT finished it. No distortion of lower symmetry was looked for, except any that an order of spins or orbitals brings, so the crystal may be unstable against one.", "The hull is built from a list of measured and predicted phases of these elements, in the same method. Most of those were relaxed by a learned potential and then loosely by DFT, which in a few left the potential's cell as it was.", "In our tests the cohesive energies of 22 transition metals missed by 0.4 eV per atom on average, and a compound carries its elements' errors in proportion.", "The states at the Fermi level are averaged over about 0.1 eV.", "A label such as Al1 counts that element's sites, in the structure's order.", "Our list of phases has no other structure of this formula, so none was compared.", "r²SCAN can give a metal moments that are too large, or that the real one lacks, and can choose the wrong order."], "caution": "Some of these results are doubtful; see the notes after them.", "values": {"formation_energy_eV_per_atom": -0.358, "energy_above_hull_meV_per_atom": 0, "cohesive_energy_eV_per_atom": 3.87, "band_gap_eV": 0.0, "states_at_fermi_level_per_eV_per_atom": 0.45, "unenhanced_sommerfeld_coefficient_mJ_per_K2_per_mol_of_atoms": 1.07, "density_g_per_cm3": 4.82, "volume_Å3_per_atom": 15.71, "magnetic_order": "ferrimagnetic", "kind_of_order_is_decided_in_this_method": false, "net_moment_μB_per_formula_unit": 3.83, "dimensions_of_bonding": 3, "is_polar": false, "nearest_neighbours_Å": {"Mn–Al": 2.58, "Gd–Al": 3.03}, "neighbours": {"Gd": "12 Al (4 at 3.03 and 8 at 3.29 Å) and 8 Mn at 3.39 Å", "Mn": "8 Al (4 at 2.58 and 4 at 2.70 Å), 2 Mn at 2.61 Å and 2 Gd at 3.39 Å [icosahedron]", "Al1": "4 Mn at 2.70 Å, 9 Al (5 at 2.78 to 2.81 and 4 at 3.27 Å) and 1 Gd at 3.03 Å", "Al2": "4 Mn at 2.58 Å, 6 Al (2 at 2.80, 2 at 2.81 and 2 at 2.82 Å) and 2 Gd at 3.29 Å [distorted icosahedron]"}, "lowest_mixture_of_other_formulas": [{"formula": "Mn3Al5", "space_group": "I4/mmm", "share_of_atoms": 0.615, "formation_energy_eV_per_atom": -0.283, "structure_is_from": "Alexandria"}, {"formula": "GdAl2", "space_group": "Fd-3m", "share_of_atoms": 0.231, "formation_energy_eV_per_atom": -0.568, "structure_is_from": "the Materials Project"}, {"formula": "MnAl", "space_group": "P4/mmm", "share_of_atoms": 0.154, "formation_energy_eV_per_atom": -0.324, "structure_is_from": "the Materials Project"}], "energy_above_that_mixture_meV_per_atom": -2}, "structure": {"cell": {"a": 8.843, "c": 5.224}, "sites": [["Gd", "2a", 0, 0, 0], ["Mn", "8f", 0.25, 0.25, 0.25], ["Al", "8i", 0.3428, 0, 0], ["Al", "8j", 0.2745, 0.5, 0]], "relaxed_in": "r²SCAN", "before_relaxation": {"source": "a calculated one from the Open Quantum Materials Database", "space_group": "I4/mmm", "cell": {"a": 8.789, "c": 5.164}, "sites": [["Gd", "2a", 0, 0, 0], ["Mn", "8f", 0.25, 0.25, 0.25], ["Al", "8i", 0.338, 0, 0], ["Al", "8j", 0.2749, 0.5, 0]]}}, "notes_on_the_results": {"notes": ["The formation energy is relative to ferromagnetic hcp Gd, antiferromagnetic δ-Mn (lower in r²SCAN than its usual form) and fcc Al.", "The relaxed crystal is itself among the listed phases, one built by analogy with a form of TbMn₄Al₈.", "The magnetic order is undecided, since the lowest states are too close to rank with confidence."]}, "run_times": {"relaxation_and_ground_state": ["r²SCAN single point, 3 runs (13 atoms, spin-polarised): from 11 s (45 k-points) to 21 s (256 k-points, light settings) on 4 vCPUs (AMD EPYC), summing to 48 s.", "r²SCAN single point, 12 runs (spin-polarised): from 10 s (13 atoms, 256 k-points, light settings) to 37 s (26 atoms, 128 k-points, light settings) on 16 vCPUs (AMD EPYC), summing to 3.5 min.", "r²SCAN relaxation, 5 runs (spin-polarised): from 11 s (13 atoms, 180 k-points, 6 steps) to 30 s (26 atoms, 90 k-points, 6 steps) on 16 vCPUs (AMD EPYC), summing to 1.7 min.", "r²SCAN single point with band energies (13 atoms, 500 k-points, bands at 140 k-points, spin-polarised): 19 s on 16 vCPUs (AMD EPYC).", "Together these used 90 vCPU-minutes."]}}